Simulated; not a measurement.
{"formula": "CdS", "space_group": "F-43m", "property": "a dopant's or impurity's charge states, levels and formation energy", "of": {"defect": "interstitial Ar"}, "series": ["Guests between the atoms in CdS (F-43m)", "Ar between the atoms in different crystals"], "results": {"r²SCAN": {"method": {"name": "r²SCAN supercell at one k-point, searched from several starting structures in PBEsol, corrected for its size, and set against HSE06's band edges, with the energies of the states that are stable or nearly so from a larger supercell of 128 atoms", "program": "VASP 6.6.1 for the supercells and the alignment of the band edges, and our DFT code for the host's permittivities, gap in HSE06 and competing phases, with our own scripts for the search, the relaxations and the size correction", "known_error": "As it's run here, against 10 measured levels of interstitials (all in Si or Ge), this method was 0.08 eV off on average, or 7% of the gap (18% at worst), where guessing mid-gap is 27% off. Any that it didn't find in the gap (2) count as at its edge. That passed our mark. The tests of the method as it's run here weren't blind: the calculation, and our rules for which values count, were refined after results on those cases had been seen, though nothing was fitted to them. Formation energies were checked only for 8 interstitial 3d metals in Si, and were 0.43 eV (16%) from measured ones on average, and mostly too low.", "formation_energies": "They are VASP's, all lowered by 0.05 eV, which is our DFT code's difference from it on single points at a charge of 0, each with its own elements. That is because VASP's PAW files here are lighter."}, "values": {"host_band_gap_in_HSE06_eV": 2.11, "stable_charges": [0], "transition_levels": [], "formation_energy_with_fermi_level_at_valence_band_top_eV": {"0": 2.87}, "formation_energy_with_fermi_level_in_mid_gap_eV": 2.87, "growth_for_these_energies": {"favours_the_defect": "most", "chemical_potentials_from_elements_at_0_K_eV": {"Ar": 0.0}, "in_equilibrium_with": ["elemental Ar"]}}, "bader_charges": {"method": "Bader's partition of r²SCAN's density in our DFT code, on VASP's structures and spins, in units of e. They are usually much smaller than formal charges.", "by_the_cell's_charge": {"0": {"guest": -0.07, "nearest_neighbours": [{"element": "Cd", "count": 4, "mean_charge": 0.96, "in_the_perfect_crystal": 0.94}, {"element": "S", "count": 6, "mean_charge": -0.95, "in_the_perfect_crystal": -0.94}]}}}, "second_code": {"method": "Our DFT code repeated the stable states in r²SCAN as single points on VASP's structures and spins, with its own PAW files and its own energies of the elements. It then searched each for a lower electronic state, with the spin free and the atoms held. The structures, the band edges, any change in a larger supercell and any hydrogen-like estimate are taken from the first calculation, so those aren't checked.", "formation_energy_from_the_elements_in_mid_gap": {"VASP_eV": 2.92, "dft_eV": 2.87, "difference_as_percent": -1.8}, "search_by_charge": {"0": "It found no state more than 0.05 eV lower."}}}, "HSE06": {"method": {"name": "HSE06 supercell at one k-point, with the atoms relaxed from where r²SCAN left them after a search in PBEsol, and corrected for its size, with r²SCAN's changes of energy in a larger supercell of 128 atoms", "program": "Our DFT code, after the semilocal runs in VASP 6.6.1, with our own scripts for the search, the relaxations and the size correction", "known_error": "As it's run here, against 9 measured levels of interstitials (all in Si or Ge), this method was 0.13 eV off on average, or 12% of the gap (28% at worst), where guessing mid-gap is 26% off. Any that it didn't find in the gap (2) count as at its edge. That missed our pass mark, since it lacked over a fifth of the levels. It gave no value for 1 more. The tests of the method as it's run here weren't blind: the calculation, and our rules for which values count, were refined after results on those cases had been seen, though nothing was fitted to them."}, "values": {"host_band_gap_eV": 2.11, "stable_charges": [0], "transition_levels": []}}, "DD-RSH-CAM": {"method": {"name": "DD-RSH-CAM supercell at one k-point, with the atoms relaxed from where r²SCAN left them after a search in PBEsol, and corrected for its size, with r²SCAN's changes of energy in a larger supercell of 128 atoms", "program": "Our DFT code, after the semilocal runs in VASP 6.6.1, with our own scripts for the search, the relaxations and the size correction", "known_error": "As it's run here, against 9 measured levels of interstitials (all in Si or Ge), this method was 0.23 eV off on average, or 20% of the gap (54% at worst), and mostly too high, where guessing mid-gap is 26% off. Any that it didn't find in the gap (2) count as at its edge. That missed our pass mark, since it lacked over a fifth of the levels. It gave no value for 1 more. The tests of the method as it's run here weren't blind: the calculation, and our rules for which values count, were refined after results on those cases had been seen, though nothing was fitted to them."}, "values": {"host_band_gap_eV": 2.68, "stable_charges": [0], "transition_levels": []}}}, "agreement": "The functionals r²SCAN, HSE06 and DD-RSH-CAM agree that this defect stays neutral, with no donor or acceptor level. These results aren't independent: the hybrids start from r²SCAN's structures and spins, or from each other's, and try no other charge, and r²SCAN takes HSE06's band edges.", "formation_energy_from_the_elements_in_mid_gap": {"about": "The guest comes from its element at 0 K, and any atom that it replaces returns to its own, so no compound limits their chemical potentials. The Fermi level is in the middle of HSE06's gap, and each method has its own lowest charge there. The elements have r²SCAN's structures and magnetic orders in each method, but for weak moments and moves worth under 0.05 eV, and any change that r²SCAN found in a larger supercell is added in each. Unless it's noted otherwise, the r²SCAN and rev-vdW-DF2 values are VASP's, shifted by our DFT code's difference from it on single points in r²SCAN. The HSE06 value comes from the same code and supercells as its levels, with no dispersion forces. The rev-vdW-DF2 value comes from single points in VASP on r²SCAN's structures and spins, at each charge within 0.5 eV of the lowest in r²SCAN. HSE06's and rev-vdW-DF2's formation energies haven't been checked against measurements.", "r²SCAN": {"program": "VASP, shifted towards our DFT code", "charge": 0, "energy_eV": 2.87}, "HSE06": {"program": "our DFT code", "charge": 0, "energy_eV": 3.11, "by_charge_with_fermi_level_at_valence_band_top_eV": {"0": 3.11}}, "rev-vdW-DF2": {"program": "VASP, shifted towards our DFT code", "charge": 0, "energy_eV": 2.68}, "agreement": {"on_the_sign": "they agree", "spread_eV": 0.43, "spread_as_percent_of_the_mean_size": 15}}, "explaining_quantities": {"about": "These are for the first supercell, and the charges that came out stable, except those whose energy is only an estimate. Each functional relaxes from the last one's structure, and stops once it's predicted to gain under 8 meV more (16 in r²SCAN, after its first step), so distances may be a few hundredths of an Å off its own minimum, or still the last one's. One k-point can split bonds that should be equal, by as much as 6% for a soft centre in a narrow gap, and so a splitting of that size doesn't show a real distortion. A guest's move off its site may be false too. Orbitals are Kohn–Sham ones at the supercell's one k-point, which misses the band edges, and count from that functional's own valence-band top with no correction for the cell's charge, so they aren't transition levels. The nearest atoms needn't all be bonded.", "host_band_edges_on_r²SCAN's_structure_with_the_mean_potentials_aligned": {"r²SCAN": {"valence_band_top_eV": 0.0, "conduction_band_bottom_eV": 1.53}, "HSE06": {"valence_band_top_eV": -0.39, "conduction_band_bottom_eV": 1.72}}, "host_static_permittivity_in_r²SCAN_principal_values": [9.1, 9.1, 9.1], "r²SCAN": {"moments_and_shares": "within VASP's atomic spheres", "by_charge": {"0": {"no_atom_moved_in_this_functional": true, "nearest_atoms_Å": {"Cd": [2.74, 2.75, 2.75, 2.75], "S": [3.01, 3.01, 3.01, 3.02, 3.01, 3.02]}, "largest_move_of_a_host_atom_Å": 0.21, "the_cell's_moment_μB": 0, "highest_filled_orbital": {"eV": -0.03, "percent_on_the_guest": 0}, "lowest_empty_orbital": {"eV": 2.46, "percent_on_the_guest": 0}}}}, "HSE06": {"moments_and_shares": "Hirshfeld's and Voronoi's, in our DFT code", "by_charge": {"0": {"nearest_atoms_Å": {"Cd": [2.73, 2.73, 2.74, 2.74], "S": [3.03, 3.03, 3.03, 3.03, 3.03, 3.03]}, "largest_move_of_a_host_atom_Å": 0.19, "the_cell's_moment_μB": 0, "highest_filled_orbital": {"eV": -0.06, "percent_on_the_guest": 0}, "lowest_empty_orbital": {"eV": 3.07, "percent_on_the_guest": 0}}}}, "DD-RSH-CAM": {"moments_and_shares": "Hirshfeld's and Voronoi's, in our DFT code", "by_charge": {"0": {"nearest_atoms_Å": {"Cd": [2.72, 2.72, 2.73, 2.73], "S": [3.02, 3.02, 3.02, 3.02, 3.03, 3.03]}, "largest_move_of_a_host_atom_Å": 0.18, "the_cell's_moment_μB": 0, "highest_filled_orbital": {"eV": -0.08, "percent_on_the_guest": 0}, "lowest_empty_orbital": {"eV": 3.69, "percent_on_the_guest": 0}}}}}, "structure": {"host": {"relaxed_in": "r²SCAN", "relaxed_by": "our DFT code", "cell": {"a": 5.878}, "sites": [["Cd", "4a", 0, 0, 0], ["S", "4c", 0.25, 0.25, 0.25]], "starting_structure": "a measured one from the Crystallography Open Database"}, "defect_in_r²SCAN": {"supercell_vectors_Å": [[-8.816, 0.0, 8.816], [0.0, 8.816, 8.816], [-8.816, 8.816, 0.0]], "the_16_nearest_atoms_from_the_guest_by_charge_Å": {"0": [["Cd", -1.58, 1.6, -1.57], ["Cd", 1.59, 1.59, 1.58], ["Cd", 1.59, -1.58, -1.6], ["Cd", -1.59, -1.59, 1.59], ["S", -3.01, -0.01, 0.01], ["S", 0.01, 0.0, -3.01], ["S", 0.0, 3.01, 0.0], ["S", 0.0, -0.01, 3.02], ["S", 3.01, -0.01, -0.01], ["S", 0.0, -3.02, 0.0], ["Cd", 1.47, -4.41, 1.47], ["Cd", -4.42, -1.47, -1.47], ["Cd", -1.47, -4.41, -1.48], ["Cd", 4.42, -1.47, 1.47], ["Cd", -1.47, -1.47, -4.42], ["Cd", 1.47, -1.47, 4.42]]}}}, "notes": {"on all the methods": ["Charges from +2 to −2 were calculated, in a supercell of 54 atoms whose images lie 12.5 Å apart. There, at one mean-value k-point, away from Γ, VASP relaxed 36 defect structures with PBEsol, and then, with r²SCAN, the best at each charge that the defect held. A relaxation stops, often at its first step in the second functional, once it is predicted to gain under 4 meV more in the first or 8 meV in the second (16 after its first step), and that gain is counted. One that runs out of steps may have up to 50 meV left. The size correction (after Kumagai and Oba) uses a static permittivity of 9.1. Of the structures in PBEsol, 24 began from random places, at a charge of 0. An earlier best structure at each such charge was also relaxed further in PBEsol, towards a tolerance of 0.2 meV. Where PBEsol left other forms near the best there, the lowest few were relaxed in r²SCAN too. That stage found no clearly lower state that is counted.", "Only its likeliest places and some random ones were calculated, so a lower one may have been missed.", "A guest that takes a host atom's site, and leaves that atom between the others, can count as this defect too, but the search often misses such forms. The values aren't compared with those of the two as separate defects, which may cost less.", "Only the nearest neighbours are listed, so longer bonds may be left out.", "Every value leaves out spin–orbit coupling, which in r²SCAN narrows the host's gap by 0.02 eV (1%).", "The host was relaxed with its symmetry kept. On a coarser k-mesh that both codes took, VASP's gap with the supercell's PAW files differs from our DFT code's in HSE06 by −0.006 eV (−0.3%), and in DD-RSH-CAM by +0.008 eV (+0.3%).", "DD-RSH-CAM's share of exact exchange comes from the electronic permittivity in r²SCAN, and wasn't made self-consistent. Fitted to the screening in the random-phase approximation on r²SCAN's bands, its inverse range is 1.23 Å⁻¹.", "The search can still miss a lower structure. In 91 settled defects of a random sample, twelve further random starting structures at each charge that they held lowered the least energy at some Fermi level by over 0.1 eV in 11, in r²SCAN's first supercell. The median of those falls was 0.4 eV (17% of the gap), and the largest 1.9 eV. Counting unstable charges too, 27 of 424 states fell by over 0.1 eV. This record's search had one more round than was tested there, and how often that still misses a structure wasn't measured.", "To scale any error here, 0.1 eV is 4.7% of this crystal's gap in HSE06. The tests and other runs of ours that the methods' notes cite mostly used earlier builds of the programs."], "on r²SCAN": ["Aligned by the mean electrostatic potential, HSE06's valence-band top lies 0.39 eV below r²SCAN's, and its conduction-band bottom 0.19 eV above r²SCAN's, whose gap is 1.53 eV with the supercell's settings. Unless it is said below, a deep level stays put while those edges move, so its depth changes by that edge's shift.", "With r²SCAN, VASP also relaxed the states that are stable or nearly so in a larger supercell, of 128 atoms whose images lie 16.6 Å apart, and corrected them likewise. That changed their energies by −0.06 eV at 0. The results include those changes, while the structures are the first cell's. Any other charge takes the change of the nearest one that was repeated. Counting from the valence-band top, the first cell alone gave no level in the gap.", "The defect is neutral at every Fermi level, with no level in the gap.", "At a charge of 0, it has 4 Cd at 2.75 Å and 6 S at 3.01 Å.", "The chemical potentials rest on energies at 0 K in r²SCAN, by our DFT code, of the elements, the host and any competing phases, each relaxed within its symmetry and searched for lower magnetic states in small cells. Those phases were picked from lists of known and predicted crystals by earlier calculations and learned potentials' estimates, so one may have been missed. Unmeasured cells that seem to be only the host with a little of the guest weren't counted."], "on HSE06": ["Our DFT code then relaxed the perfect cell and one of the defect's structures in HSE06, on the same lattice. The perfect cell's atoms hardly moved. The valence-band top is the perfect cell's highest level, moved by HSE06's step from its k-point to the true top, and the gap of 2.1 eV is HSE06's by our DFT code.", "At each structure's end our DFT code searched for a lower electronic state, with the net spin free. The atoms were held in that search, so it can miss a state that is lower only once they have moved. For the states that count it found none more than 0.03 eV lower.", "With r²SCAN, VASP also relaxed the states that are stable or nearly so in a larger supercell, of 128 atoms whose images lie 16.6 Å apart, and corrected them likewise. That changed their energies by −0.06 eV at 0. HSE06 wasn't run in that cell, and its energies at those charges are given the same changes. Any other charge takes the change of the nearest one that was repeated.", "The defect is neutral at every Fermi level, with no level found in the gap. No positive state was found to be stable in the gap. No negative state was found to be stable in the gap.", "Counting from the valence-band top, the study from r²SCAN's energies, in the same gap, has no level in the gap.", "At a charge of 0, it has 4 Cd at 2.73 Å and 6 S at 3.03 Å.", "The defect's own relaxation in HSE06 gained 0.00 eV at 0."], "on DD-RSH-CAM": ["Our DFT code then relaxed the perfect cell and one of the defect's structures in DD-RSH-CAM, on the same lattice. The perfect cell's atoms hardly moved. The valence-band top is the perfect cell's highest level, moved by DD-RSH-CAM's step from its k-point to the true top, and the gap of 2.7 eV is DD-RSH-CAM's by our DFT code. DD-RSH-CAM's share of exact exchange falls from 100% at short range to 18% at long range, which is the inverse of the crystal's electronic permittivity, and is half way between at 0.4 Å.", "At each structure's end our DFT code searched for a lower electronic state, with the net spin free. The atoms were held in that search, so it can miss a state that is lower only once they have moved. For the states that count it found none more than 0.03 eV lower.", "With r²SCAN, VASP also relaxed the states that are stable or nearly so in a larger supercell, of 128 atoms whose images lie 16.6 Å apart, and corrected them likewise. That changed their energies by −0.06 eV at 0. DD-RSH-CAM wasn't run in that cell, and its energies at those charges are given the same changes. Any other charge takes the change of the nearest one that was repeated.", "The defect is neutral at every Fermi level, with no level found in the gap. No positive state was found to be stable in the gap. No negative state was found to be stable in the gap.", "Counting from the valence-band top, the study from r²SCAN's energies, in HSE06's gap of 2.1 eV, has no level in the gap.", "At a charge of 0, it has 4 Cd at 2.72 Å and 6 S at 3.02 Å.", "The defect's own relaxation in DD-RSH-CAM gained 0.01 eV at 0."]}, "run_times": ["HSE06 single point, with a search for lower states, in our DFT code (54 atoms): 259 s on 8 vCPUs (AMD EPYC).", "HSE06 relaxation, with a search for lower states, in our DFT code, 2 runs (54 to 55 atoms): 117 to 262 s each on 8 vCPUs (AMD EPYC, Intel Xeon).", "HSE06 band edges of the host in our DFT code (2 atoms): 27 s on 16 vCPUs (Intel Xeon).", "DD-RSH-CAM single point, with a search for lower states, in our DFT code (54 atoms): 482 s on 8 vCPUs (Intel Xeon).", "DD-RSH-CAM relaxation, with a search for lower states, in our DFT code, 2 runs (54 to 55 atoms): 222 to 981 s each on 8 vCPUs (AMD EPYC, Intel Xeon).", "DD-RSH-CAM band edges of the host in our DFT code (2 atoms): 34 s on 16 vCPUs (Intel Xeon).", "HSE06 single point of a reference in our DFT code (1 atoms): 5 s on 8 vCPUs (AMD EPYC).", "r²SCAN single point, with a search for lower states, in our DFT code, 2 runs (54 to 55 atoms): 39 to 43 s each on 8 vCPUs (AMD EPYC).", "r²SCAN single point of a reference in our DFT code (1 atoms): 6 s on 8 vCPUs (Intel Xeon)."]}